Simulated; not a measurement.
{"formula": "MgNi2O4", "space_group": "Cm", "property": "magnetic ground state among collinear orders", "method": {"name": "r²SCAN+U (U = 2.4 eV on Ni)", "program": "dft", "known_error": "On oxides and halides with a U in our tests, it told rightly whether a magnet has a net moment or is an antiferromagnet in 158 of 184, missed measured ordered moments by 0.3 μB on average, and gave an order to 10 of 11 that really have none. Its competing phases and elements may have used any of our builds. Put on one zero, their energies agreed within 0.13 meV per atom in nine of ten, but about one magnetic run in fifty ended in another state."}, "notes": ["The moments are spins alone, and a site's is that within a sphere whose radius is about 0.4 of its atom's shortest bond.", "A label such as Ni2 counts that element's sites, in the structure's order.", "In our tests on oxides of divalent Mn or Ni, the gap in r²SCAN with a U was mostly too narrow, by up to 1.8 eV.", "With a U, an order of the d orbitals can distort a crystal far more than it really does."], "caution": "Some of these results are doubtful; see the notes after them.", "values": {"magnetic_order": "ferrimagnetic", "kind_of_order_is_decided_in_this_method": true, "net_moment_μB_per_formula_unit": 1.33, "magnetisation_T": 0.22, "site_moments_μB": {"Ni2": 1.66, "Ni5": -1.66, "Ni4": 1.66, "Ni1": 0.07, "Ni9": 1.0, "Ni3": 0.06, "Ni8": 0.97, "Ni6": 0.07, "Ni7": 0.96, "O1": 0.11, "O12": 0.14, "O5": 0.13, "O4": 0.12, "O8": 0.13, "O9": 0.05, "O2": -0.09, "O18": -0.04, "O3": -0.05, "O6": -0.06, "O7": -0.05, "O10": -0.05, "O11": -0.16, "O13": -0.09}, "list_of_orders": [{"order": "the ground state's order (spins opposed in none of the Ni7–Ni7 pairs at 2.89 Å, none of the Ni2–Ni8 pairs at 2.89 Å, none of the Ni4–Ni8 pairs at 2.90 Å, none of the Ni2–Ni9 pairs at 2.90 Å, none of the Ni4–Ni7 pairs at 2.90 Å and all of the Ni5–Ni9 pairs at 3.33 Å)", "energy_meV_per_magnetic_atom": -5.5}, {"order": "spins opposed in none of the Ni7–Ni7 pairs at 2.89 Å, none of the Ni2–Ni8 pairs at 2.89 Å, all of the Ni4–Ni8 pairs at 2.90 Å, none of the Ni2–Ni9 pairs at 2.90 Å, none of the Ni4–Ni7 pairs at 2.90 Å and all of the Ni5–Ni9 pairs at 3.33 Å", "energy_meV_per_magnetic_atom": -3.8}, {"order": "spins opposed in none of the Ni7–Ni7 pairs at 2.89 Å, all of the Ni2–Ni8 pairs at 2.89 Å, none of the Ni4–Ni8 pairs at 2.90 Å, none of the Ni2–Ni9 pairs at 2.90 Å, none of the Ni4–Ni7 pairs at 2.90 Å and all of the Ni5–Ni9 pairs at 3.33 Å", "energy_meV_per_magnetic_atom": -3.8}, {"order": "spins opposed in all of the Ni7–Ni7 pairs at 2.89 Å, none of the Ni2–Ni8 pairs at 2.89 Å, none of the Ni4–Ni8 pairs at 2.90 Å, none of the Ni2–Ni9 pairs at 2.90 Å, half of the Ni4–Ni7 pairs at 2.90 Å and all of the Ni5–Ni9 pairs at 3.33 Å", "energy_meV_per_magnetic_atom": -0.9}, {"order": "parallel spins", "energy_meV_per_magnetic_atom": 0}]}, "structure": {"cell": {"a": 10.057, "b": 5.797, "c": 14.3, "beta": 90.88}, "sites": [["Mg", "2a", 0, 0, 0], ["Mg", "2a", 0.0059, 0, 0.6173], ["Mg", "2a", 0.0133, 0, 0.2349], ["Mg", "2a", 0.3337, 0, 0.6661], ["Mg", "2a", 0.3491, 0, 0.9006], ["Mg", "2a", 0.6634, 0, 0.3343], ["Ni", "2a", 0.1715, 0, 0.45], ["Ni", "2a", 0.3384, 0, 0.2833], ["Ni", "2a", 0.5066, 0, 0.117], ["Ni", "2a", 0.6745, 0, 0.9502], ["Ni", "2a", 0.6759, 0, 0.568], ["Ni", "2a", 0.8427, 0, 0.7837], ["Ni", "4b", 0.0916, 0.2493, 0.7834], ["Ni", "4b", 0.2565, 0.2501, 0.117], ["Ni", "4b", 0.42, 0.2496, 0.4505], ["O", "2a", 0.0192, 0, 0.3722], ["O", "2a", 0.1552, 0, 0.7143], ["O", "2a", 0.1922, 0, 0.1851], ["O", "2a", 0.323, 0, 0.5288], ["O", "2a", 0.3555, 0, 0.0378], ["O", "2a", 0.4835, 0, 0.3816], ["O", "2a", 0.5286, 0, 0.8518], ["O", "2a", 0.6575, 0, 0.1964], ["O", "2a", 0.6935, 0, 0.7041], ["O", "2a", 0.8206, 0, 0.0486], ["O", "2a", 0.855, 0, 0.5202], ["O", "2a", 0.9944, 0, 0.8628], ["O", "4b", 0.0837, 0.2274, 0.5215], ["O", "4b", 0.0949, 0.2764, 0.0455], ["O", "4b", 0.2537, 0.2763, 0.8547], ["O", "4b", 0.2588, 0.2233, 0.3783], ["O", "4b", 0.4183, 0.2241, 0.1884], ["O", "4b", 0.4302, 0.2739, 0.7121]], "relaxed_in": "r²SCAN+U (U = 2.4 eV on Ni)", "starting_structure": "a calculated one from the Materials Project"}, "ground_state": {"method": "r²SCAN+U", "program": "dft", "energy_above_hull_meV_per_atom": 44}, "notes_on_the_results": {"notes": ["By their coarse meshes of k-points, the list's energies can be several meV off.", "The crystal's relaxation began in space group P3m1 with 42 atoms in the primitive cell, and didn't keep that symmetry.", "Another structure of this formula, one from our own calculations in space group Imma, lies 41 meV per atom below the crystal.", "Spins are parallel out to 2.91 Å, and opposed in all of the Ni5–Ni9 pairs at 3.33 Å and in all at 3.38 Å.", "This is the lowest state found from 58 collinear starts. The list's distances and energies, per magnetic atom, are from rougher runs with fewer k-points, on the structure relaxed from parallel spins. With the full k-points, and relaxed only where that promised a gain, this state lies 5.5 meV per magnetic atom below parallel spins. Relaxing this order promised next to no gain, so its structure is the one to which the parallel start relaxed. In rougher runs, whose k-points may differ, another magnetic order lies only 3.9 meV per magnetic atom above the one that is given, and has a gap in r²SCAN+U that is about 0.3 eV wider. The list leaves out further states, from −3.6 up. The atoms that count as magnetic here are 3/4 of the Ni.", "The electrons with a U may settle in several states, and this is the lowest that a search found in this cell. The orbitals with a U have less symmetry than the starting structure, and the atoms were free to follow."]}}